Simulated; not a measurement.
{"title": "The binding of W–N pairs in Cu", "host": {"structure": "face-centred cubic", "space_group": "Fm-3m (225)", "sites_in_the_supercell": 108, "its_shortest_side_Å": 10.7}, "method": "Plane-wave PAW DFT in VASP 6.6.1, at 0 K and with no zero-point energy, in one periodic supercell of the ideal crystal. The learned potential PET-MAD proposed starts, and r²SCAN relaxed them. PBEsol and RPBE are single points on those structures, scaled to each one's own volume, and might themselves prefer others. All three share r²SCAN's corrections for a denser k-mesh and for elastic images. Relaxations were at a fixed lattice, at 420 eV on a 2×2×2 shifted mesh. The pairs' began shaken, and any symmetry that they nearly ended with was then made exact. The guests' values are from final single points at 500 eV, on a 4×4×4 shifted mesh, with Gaussian smearing of 0.2 eV extrapolated to none. The denser mesh is 6×6×6 shifted, with r²SCAN's density held, so VASP warns of its stress and forces, which aren't used. The potential relaxed 33 placings of the pair, and r²SCAN 3 of those: the nearest few, and the potential's lowest. So a lower form, or a bound one further apart, can have been missed. Sites are compared without the correction for images, with a replaced atom going to the bulk. Alone, W was relaxed with spin. No lone moment over 0.15 μB lasted, and the pairs ran without spin. A run with spin began with a few cycles of PBEsol+U, which aren't meant to converge, so that its moments started full. No value has a U.", "definitions": "A binding energy is the total energy of the two lone guests' cells, less that of the pair's cell and the perfect one, so it's positive where they attract. It's corrected for each cell's elastic energy with its periodic images, by point dipoles in an anisotropic continuum, from r²SCAN's stresses and stiffness in all three methods. Each guest is on the site that r²SCAN found lowest for it alone, of those listed as tried, and may shift in a pair. Only the lowest place of each sort is given, and another, such as a second kind of void, can lie within 0.03 eV. The host lacks only the atoms that the guests replace. No further vacancy, antisite or third guest takes part, and nothing precipitates, though any of those may lie far lower. Spins are collinear, with no spin–orbit coupling. A relaxation volume is that by which the free crystal would swell, and a moment is that in the atom's own sphere. A guest's neighbours are the host's atoms up to 0.35 Å beyond its nearest. A lone guest's offset of under 0.1 Å from its site may only be left from a shaken start.", "lab_check": "Pairs of a substitutional and an interstitial guest missed our mark against measurements. For O with Ti, V and Ta in Nb, r²SCAN binds too weakly by 0.19, 0.14 and 0.24 eV (27, 25 and 80%), so its mean error is 37% of their mean binding, where the mark was 30%. The signs and the order are right. Those measurements (Lauf and Altstetter, Acta Metall. 27, 1979) rest on a model of trapping in alloys of a few per cent. No other host, and no interstitial but O, was checked.", "known_errors": "The cell's size is probably the largest error. Going from 108 to 256 atoms moved r²SCAN's binding energy of the closest pair by 0.004 eV (2%) for Al–Al in Cu and 0.005 (10%) for Cu–Cu in Al, but by 0.08 (48%) for Ti–O in Al, whose greatest fell by 0.06 (60%). So one of under about 0.1 eV may be the cell's, even where the methods agree. Relaxing at the coarser settings can leave 0.02 eV, which is 20% of a weak binding of 0.1 eV. In five cases, denser meshes moved r²SCAN's by up to 0.024 eV (at most 14% of a case's largest), and the other two methods', with the shared correction, by up to 0.04 (at most 42%). In two, a higher cutoff with harder datasets moved them by up to 0.008 eV (5%). Those tests moved a lone guest's relaxation volume by up to 1.3 Å³ (20%). A harder search with the same potential, from another seed, found no lower pair in 6 of 6 cases. All these tests were in Al or Cu, but for one of the self-consistent mesh in Mo. Halving the smearing moves a binding energy by 0.005 eV on average (5% of a weak one), and by up to 0.025. No second code has repeated these values.", "host's_volume_per_atom_Å³": {"r²SCAN": 11.39, "PBEsol": 11.31, "RPBE": 12.41}, "lone_guests_in_r²SCAN": {"W": {"site": "in place of Cu", "neighbours_Å": "12 Cu at 2.57", "off_its_site_Å": 0.0, "Bader_charge": 0.55, "moment_μB": 0.0, "relaxation_volume_Å³": 5.9, "principal_elastic_dipoles_eV": [6.0, 6.0, 6.0]}, "N": {"site": "between the sites", "other_sites_tried_eV_above_it": {"off-centre in a vacancy of Cu": 0.79}, "neighbours_Å": "6 Cu at 1.92", "Bader_charge": -1.2, "relaxation_volume_Å³": 10.0, "principal_elastic_dipoles_eV": [10.2, 10.2, 10.2]}}, "pairs": [{"distance_Å": 1.86, "binding_energy_eV": {"r²SCAN": 1.356, "PBEsol": 1.316, "RPBE": 1.413}, "of_which_the_corrections_eV": {"for_images": 0.033, "to_the_densest_mesh": -0.025}, "r²SCAN": {"shared_neighbours": 4, "change_in_relaxation_volume_Å³": 0.8, "host's_largest_move_Å": 0.18, "W": {"neighbours_Å": "4 Cu at 2.55, 4 Cu at 2.60, 4 Cu at 2.74", "off_its_site_Å": 0.08, "Bader_charge": 0.91}, "N": {"neighbours_Å": "1 Cu at 1.93, 4 Cu at 1.97", "Bader_charge": -1.27}}}, {"distance_Å": 3.15, "binding_energy_eV": {"r²SCAN": -0.174, "PBEsol": -0.156, "RPBE": -0.159}, "of_which_the_corrections_eV": {"for_images": 0.023, "to_the_densest_mesh": -0.022}, "r²SCAN": {"shared_neighbours": 3, "change_in_relaxation_volume_Å³": -0.3, "host's_largest_move_Å": 0.15, "W": {"neighbours_Å": "3 Cu at 2.53, 6 Cu at 2.58, 3 Cu at 2.64", "off_its_site_Å": 0.07, "Bader_charge": 0.56}, "N": {"neighbours_Å": "6 Cu at 1.92", "Bader_charge": -1.19}}}, {"distance_Å": 4.1, "binding_energy_eV": {"r²SCAN": 0.054, "PBEsol": 0.049, "RPBE": 0.064}, "of_which_the_corrections_eV": {"for_images": 0.023, "to_the_densest_mesh": -0.017}, "r²SCAN": {"shared_neighbours": 1, "change_in_relaxation_volume_Å³": 0.1, "host's_largest_move_Å": 0.17, "W": {"neighbours_Å": "1 Cu at 2.53, 1 Cu at 2.55, 2 Cu at 2.56, 4 Cu at 2.57, 4 Cu at 2.59", "off_its_site_Å": 0.04, "Bader_charge": 0.56}, "N": {"neighbours_Å": "1 Cu at 1.89, 1 Cu at 1.90, 2 Cu at 1.92, 2 Cu at 1.93", "Bader_charge": -1.21}}}], "greatest_binding_energy_of_these_eV": {"r²SCAN": 1.356, "PBEsol": 1.316, "RPBE": 1.413}, "the_methods'_agreement": {"the_closest_form": "attracts in r²SCAN, PBEsol and RPBE", "each_method's_lowest_form": "attracts in r²SCAN, PBEsol and RPBE", "methods_that_prefer_another_form_than_r²SCAN's_by_over_0.02_eV": "none"}, "pairing_constant": {"about": "The number of pairs over the product of the lone guests' numbers, all three counted per host atom, in a dilute solution at equilibrium. It's summed over the listed forms that bind, each by its number of orientations, and has no vibrational or magnetic entropy, so it's good only to an order of magnitude at best. It's less sure where a lone guest rattles on its site, as F does in Cu, whose 24 orientations could as well count as one. The guests may not move fast enough to reach it.", "log10_at_100_°C": {"r²SCAN": 19.1, "PBEsol": 18.6, "RPBE": 19.9}, "log10_at_400_°C": {"r²SCAN": 10.9, "PBEsol": 10.6, "RPBE": 11.4}}, "atoms_near_r²SCAN's_lowest_pair_Å": "W 0.00 0.00 0.00; N 0.00 0.00 1.86; Cu 0.00 0.00 3.78; Cu 1.97 0.00 1.90; Cu -1.97 0.00 1.90; Cu 0.00 1.97 1.90; Cu 0.00 -1.97 1.90; Cu 1.85 0.00 -1.75; Cu -1.85 0.00 -1.75; Cu 0.00 1.85 -1.75; Cu 0.00 -1.85 -1.75; Cu 1.84 1.84 0.04; Cu -1.84 1.84 0.04; Cu 1.84 -1.84 0.04; Cu -1.84 -1.84 0.04; Cu 1.82 1.82 3.69; Cu -1.82 1.82 3.69; Cu 1.82 -1.82 3.69; Cu -1.82 -1.82 3.69", "run_times": ["a reference's energy against its size, by r²SCAN in VASP (1 atoms): 138 s on 32 vCPUs (AMD EPYC).", "a reference's energy against its size, by PBEsol in VASP (1 atoms): 50 s on 32 vCPUs (AMD EPYC).", "a reference's energy against its size, by RPBE in VASP (1 atoms): 55 s on 32 vCPUs (AMD EPYC).", "a relaxation by r²SCAN at the quick settings, in VASP, 9 runs (108 to 109 atoms): 539 to 4,965 s each on 32 vCPUs (AMD EPYC, Intel Xeon).", "the strained host, for its stiffness, by r²SCAN in VASP, 6 runs (1 atoms): 391 to 592 s each on 32 vCPUs (AMD EPYC).", "tests of the perfect cell for a distortion and a moment, by r²SCAN in VASP (108 atoms): 4,659 s on 32 vCPUs (AMD EPYC).", "a single point by r²SCAN at the final settings, and on a denser mesh with its density held, in VASP, 7 runs (108 to 109 atoms): 1,331 to 12,125 s each on 32 vCPUs (AMD EPYC, Intel Xeon).", "a search with the learned potential PET-MAD, 6 runs: 26 to 166 s each on 8 vCPUs (AMD EPYC, Intel Xeon).", "a single point by PBEsol at the final settings, in VASP, 6 runs (108 to 109 atoms): 366 to 2,441 s each on 32 vCPUs (AMD EPYC, Intel Xeon).", "a single point by RPBE at the final settings, in VASP, 6 runs (108 to 109 atoms): 449 to 1,954 s each on 32 vCPUs (AMD EPYC, Intel Xeon)."]}